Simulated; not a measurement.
{"formula": "Au5In3", "space_group": "Cmcm", "property": "Mössbauer parameters", "of": {"nucleus": "197Au"}, "method": {"name": "r²SCAN", "program": "dft", "known_error": "Those of linear gold(I) were 11 to 38% too small, and those of square-planar gold(III) up to 1.9 mm/s off, most of all where the measured one is near zero."}, "notes": ["Spin–orbit coupling is left out, which can move the gradients at and beside Au and In. In our tests it moved some heavy elements' by next to nothing, and Bi's in Bi₂Se₃ by over half.", "The line was fitted to shifts from −1.47 to +2.45 mm/s, so one outside that range may be further off."], "caution": "Some of these results are doubtful; see the notes after them.", "structure": {"cell": {"a": 8.154, "b": 7.56, "c": 10.591}, "sites": [["Au", "4c", 0, 0.0867, 0.25], ["Au", "8f", 0, 0.3097, 0.0222], ["Au", "8g", 0.1923, 0.4045, 0.25], ["In", "4c", 0, 0.7173, 0.25], ["In", "8e", 0.1957, 0, 0]], "relaxed_in": "r²SCAN", "starting_structure": "a calculated one from the Alexandria database"}, "values": {"sites": {"Au1": {"isomer_shift_mm_per_s": null, "quadrupole_splitting_mm_per_s": 1.19, "Vzz_1e21_V_per_m2": 11.2, "asymmetry": 0.06, "Vzz_axis": "along c"}, "Au2": {"isomer_shift_mm_per_s": null, "quadrupole_splitting_mm_per_s": -0.85, "Vzz_1e21_V_per_m2": -7.89, "asymmetry": 0.28, "Vzz_axis": "towards a neighbouring Au"}, "Au3": {"isomer_shift_mm_per_s": null, "quadrupole_splitting_mm_per_s": -1.73, "Vzz_1e21_V_per_m2": -15.8, "asymmetry": 0.46, "Vzz_axis": "towards a neighbouring Au"}}}, "ground_state": {"method": "r²SCAN", "program": "dft", "energy_above_hull_meV_per_atom": 32, "magnetic_order": "none"}, "notes_on_the_results": {"notes": ["The parameters are for atoms at rest. Velocities are for the γ ray of 77.3 keV. The splitting has the sign of eQVzz, for the ground level's tabulated quadrupole moment Q of +547 mb (Stone, IAEA, INDC(NDS)-0833, 2021). A site's number counts its element's sites in the structure's order.", "At Au1 the isomer shift comes out as +0.91 mm/s.", "At Au1, a coarser mesh of k-points changes the quadrupole splitting by 0.07 mm/s.", "At Au2 the isomer shift comes out as +3.01 mm/s.", "At Au2, a coarser mesh of k-points changes the quadrupole splitting by 0.09 mm/s.", "At Au3 the isomer shift comes out as +2.37 mm/s.", "By Löwdin's projections in the DFT code, Au1's d orbitals hold 9.72 electrons, and dxy + dx²−y² − (dxz + dyz)/2 − dz² is −0.02, with z along the axis of Vzz; Au2's d orbitals hold 9.67 electrons, and dxy + dx²−y² − (dxz + dyz)/2 − dz² is +0.02, with z along the axis of Vzz; Au3's d orbitals hold 9.70 electrons, and dxy + dx²−y² − (dxz + dyz)/2 − dz² is −0.01, with z along the axis of Vzz. These counts move charge from anions to cations, so they compare only between sites with like neighbours, and to about 0.03 electron. A positive imbalance makes Vzz more positive, but uneven p orbitals, which aren't counted, often outweigh it.", "The isomer shift is against a source in Pt, from the density at the nucleus by a straight line that is fitted to the measured shifts of 12 sites. It misses those by nearly a fifth of their range, so the shift isn't given as a value."]}, "run_times": {"this_property": ["r²SCAN single point with electric field gradients (16 atoms, 576 k-points): 2.6 min on 4 vCPUs (Intel Xeon).", "r²SCAN single point with electric field gradients on a coarser k-mesh as a check (16 atoms, 288 k-points): 78 s on 4 vCPUs (Intel Xeon).", "r²SCAN single point (16 atoms, 288 k-points): 43 s on 16 vCPUs (Intel Xeon).", "Together these used 27 vCPU-minutes."]}}